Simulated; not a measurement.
{"formula": "Sr2SiO4", "space_group": "Fddd", "property": "electronic permittivity and Born charges", "method": {"name": "HSE06 perturbation theory, with the ions held, on the structure from r²SCAN", "program": "dft", "known_error": "In our tests of HSE06 on 19 crystals without moments, the electronic permittivity was typically 2% from the measured one, and at worst 35% too low."}, "notes": ["The indices and the reflectance, at normal incidence, hold well below the gap and above the vibrations, and the polarisability is by Clausius and Mossotti's relation. A single permittivity is a mean over directions, and the single index and the reflectance follow from the mean electronic permittivity. The principal indices are listed lowest first, and the birefringence is their spread.", "Tensors have x along a and y in the plane of a and b, and a Born tensor is that of the atom at its site's listed position, with a row for each direction of the field.", "The structure's stability wasn't tested in HSE06.", "The remaining notes are on the crystal's structure and ground state.", "The gap in r²SCAN is typically 20 to 30% too narrow, by our tests."], "caution": "The crystal's structure or ground state is in some doubt; see the notes after the results.", "structure": {"origin_choice": 2, "cell": {"a": 6.404, "b": 10.188, "c": 12.957}, "sites": [["Sr", "16f", 0.125, 0.4396, 0.125], ["Si", "8a", 0.125, 0.125, 0.125], ["O", "32h", 0.026, 0.2762, 0.4422]], "relaxed_in": "r²SCAN", "starting_structure": "a calculated one from the Open Quantum Materials Database"}, "values": {"electronic_permittivity": 2.81, "refractive_index": 1.68, "principal_refractive_indices": [1.674, 1.677, 1.679], "birefringence": 0.005, "reflectance_below_the_gap": 0.064, "electronic_polarisability_Å3_per_formula_unit": 9.49, "electronic_permittivity_tensor": [[2.82, 0, 0], [0, 2.81, 0], [0, 0, 2.8]], "born_charges_e": [{"site": "Sr", "mean": 2.43, "tensor": [[2.42, 0, 0.01], [0, 2.29, 0], [0, 0, 2.59]]}, {"site": "Si", "mean": 2.87, "tensor": [[2.87, 0, 0], [0, 3.17, 0], [0, 0, 2.57]]}, {"site": "O", "mean": -1.93, "tensor": [[-1.93, 0.29, -0.31], [0.32, -1.94, 0.08], [-0.34, 0.09, -1.94]]}]}, "measured": ["Measured on Sr2SiO4 (phase not stated): refractive index 1.756 (at 589 nm, greatest principal value).", "Measured on Sr2SiO4 (phase not stated): refractive index 1.732 (at 589 nm, middle principal value).", "Measured on Sr2SiO4 (P21/c): refractive index 1.7275 (at 589 nm, least principal value, immersion)."], "ground_state": {"method": "r²SCAN", "program": "dft", "energy_above_hull_meV_per_atom": 53, "magnetic_order": "none"}, "notes_on_the_results": {"notes": ["The remaining notes are on the crystal's structure and ground state.", "The crystal lies 53 meV per atom above another structure of this formula, one from the Materials Project in space group P2_1/c."]}, "run_times": {"this_property": ["HSE06 single point (14 atoms, 16 k-points): 10 s on 16 vCPUs (Intel Xeon).", "HSE06 DFPT permittivity and Born charges with their ground state (14 atoms, 16 k-points, further k-points of its own for the field's response): 29 s on 16 vCPUs (Intel Xeon).", "Together these used 10 vCPU-minutes."]}}